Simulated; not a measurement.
{"series": "A free film of monoclinic (P2₁/c) Hf0.5Zr0.5O2 with (-101) faces, 8 layers of cations thick, at its crystal's own lattice, with n × (O added as a peroxide) on each face of the cell", "what_changes": "the number n", "about": "These values are gathered from the members' own records, and the series may have further members that aren't given here. A pair of members is compared in the methods that have both. The methods disagree on it if two put it in opposite orders, each by more than any stated margin, and it's otherwise too close to tell if one is within that margin. Signs are counted likewise. A percentage is null where the mean size is within the margin. Agreement between methods doesn't show that they're right.", "quantities": [{"quantity": "the mean surface energy of its two faces, against free O2 at 0 K, in J/m²", "methods_and_checks": ["Single points, in VASP unless another code is named, on r²SCAN+rVV10 structures that the learned potential PET-MAD searched, at 0 K with static nuclei. One-shot HSE06 is HSE06's energy and levels on r²SCAN+rVV10's orbitals, without self-consistency. It hasn't been checked against measurements. A search with twice the effort, from another seed, found a lower form, by over 0.02 J/m², in 3 of 34 films with an ending or moved ions that keep their phase. The largest gain was 0.09 J/m², or 8% of their mean surface energy. The records give the forms so found, but a film with no such start may have missed as much."], "members": [{"member": "n = 1", "r²SCAN+rVV10": 1.799, "r²SCAN": 1.591, "PBEsol": 1.427, "LDA": 1.531, "one-shot HSE06": 1.489, "HSE06": 1.479}, {"member": "n = 3", "note": "The bare film that its change counts from lies on another cut of the crystal, so that change includes rearranging the film from one cut to the other.", "r²SCAN+rVV10": 2.261, "r²SCAN": 2.156, "PBEsol": 1.859, "LDA": 1.718, "one-shot HSE06": 2.206}], "agreement": {"margin": 0.02, "all methods": {"on_each_member's_sign": {"agree": 2, "disagree": 0}, "on_each_pair's_order": {"agree": 1, "disagree": 0}}, "r²SCAN against r²SCAN+rVV10": {"on_each_member's_sign": {"agree": 2, "disagree": 0}, "on_each_pair's_order": {"agree": 1, "disagree": 0}, "mean_difference": -0.156, "mean_absolute_difference_as_percent_of_the_mean_size": 7.7, "mean_absolute_difference_in_changes_between_members_as_percent_of_their_mean_size": 22.3}, "PBEsol against r²SCAN+rVV10": {"on_each_member's_sign": {"agree": 2, "disagree": 0}, "on_each_pair's_order": {"agree": 1, "disagree": 0}, "mean_difference": -0.387, "mean_absolute_difference_as_percent_of_the_mean_size": 19.1, "mean_absolute_difference_in_changes_between_members_as_percent_of_their_mean_size": 6.5}, "LDA against r²SCAN+rVV10": {"on_each_member's_sign": {"agree": 2, "disagree": 0}, "on_each_pair's_order": {"agree": 1, "disagree": 0}, "mean_difference": -0.406, "mean_absolute_difference_as_percent_of_the_mean_size": 20.0, "mean_absolute_difference_in_changes_between_members_as_percent_of_their_mean_size": 59.5}, "one-shot HSE06 against r²SCAN+rVV10": {"on_each_member's_sign": {"agree": 2, "disagree": 0}, "on_each_pair's_order": {"agree": 1, "disagree": 0}, "mean_difference": -0.182, "mean_absolute_difference_as_percent_of_the_mean_size": 9.0, "mean_absolute_difference_in_changes_between_members_as_percent_of_their_mean_size": 55.2}}}, {"quantity": "the film's energy over the compound's usual crystal, against free O2 at 0 K, in meV per cation", "methods_and_checks": ["Single points, in VASP unless another code is named, on r²SCAN+rVV10 structures that the learned potential PET-MAD searched, at 0 K with static nuclei. One-shot HSE06 is HSE06's energy and levels on r²SCAN+rVV10's orbitals, without self-consistency. It hasn't been checked against measurements. A search with twice the effort, from another seed, found a lower form, by over 0.02 J/m², in 3 of 34 films with an ending or moved ions that keep their phase. The largest gain was 0.09 J/m², or 8% of their mean surface energy. The records give the forms so found, but a film with no such start may have missed as much."], "members": [{"member": "n = 1", "r²SCAN+rVV10": 491.6, "r²SCAN": 434.9, "PBEsol": 390.0, "LDA": 418.6, "one-shot HSE06": 406.9, "HSE06": 404.3}, {"member": "n = 3", "note": "The bare film that its change counts from lies on another cut of the crystal, so that change includes rearranging the film from one cut to the other.", "r²SCAN+rVV10": 618.1, "r²SCAN": 589.3, "PBEsol": 508.0, "LDA": 469.6, "one-shot HSE06": 602.9}], "agreement": {"margin": 3.0, "all methods": {"on_each_member's_sign": {"agree": 2, "disagree": 0}, "on_each_pair's_order": {"agree": 1, "disagree": 0}}, "r²SCAN against r²SCAN+rVV10": {"on_each_member's_sign": {"agree": 2, "disagree": 0}, "on_each_pair's_order": {"agree": 1, "disagree": 0}, "mean_difference": -42.8, "mean_absolute_difference_as_percent_of_the_mean_size": 7.7, "mean_absolute_difference_in_changes_between_members_as_percent_of_their_mean_size": 22.1}, "PBEsol against r²SCAN+rVV10": {"on_each_member's_sign": {"agree": 2, "disagree": 0}, "on_each_pair's_order": {"agree": 1, "disagree": 0}, "mean_difference": -106.0, "mean_absolute_difference_as_percent_of_the_mean_size": 19.1, "mean_absolute_difference_in_changes_between_members_as_percent_of_their_mean_size": 6.7}, "LDA against r²SCAN+rVV10": {"on_each_member's_sign": {"agree": 2, "disagree": 0}, "on_each_pair's_order": {"agree": 1, "disagree": 0}, "mean_difference": -111.0, "mean_absolute_difference_as_percent_of_the_mean_size": 20.0, "mean_absolute_difference_in_changes_between_members_as_percent_of_their_mean_size": 59.7}, "one-shot HSE06 against r²SCAN+rVV10": {"on_each_member's_sign": {"agree": 2, "disagree": 0}, "on_each_pair's_order": {"agree": 1, "disagree": 0}, "mean_difference": -50.0, "mean_absolute_difference_as_percent_of_the_mean_size": 9.0, "mean_absolute_difference_in_changes_between_members_as_percent_of_their_mean_size": 54.9}}}, {"quantity": "the film's gap, in eV", "methods_and_checks": ["Single points, in VASP unless another code is named, on r²SCAN+rVV10 structures that the learned potential PET-MAD searched, at 0 K with static nuclei. One-shot HSE06 is HSE06's energy and levels on r²SCAN+rVV10's orbitals, without self-consistency. The crystals' ionisation energies in HSE06, one-shot or self-consistent, against 9 from photoemission on oxides and GaN: 7% off on average (our mark is 10%), and 3 are too large in size; the changes between them are 71% off (mark 50%), and 24 of 27 go the right way. This missed our marks. A search with twice the effort, from another seed, found a lower form, by over 0.02 J/m², in 3 of 34 films with an ending or moved ions that keep their phase. The largest gain was 0.09 J/m², or 8% of their mean surface energy. The records give the forms so found, but a film with no such start may have missed as much. One-shot gaps are wider than self-consistent ones by 10% in TiO2, 32% in CeO2, and within 5% of them in our other compounds that had both."], "members": [{"member": "n = 1", "r²SCAN+rVV10": 3.42, "one-shot HSE06": 4.76, "HSE06": 4.59}, {"member": "n = 3", "note": "The bare film that its change counts from lies on another cut of the crystal, so that change includes rearranging the film from one cut to the other.", "r²SCAN+rVV10": 3.36, "one-shot HSE06": 4.7}], "agreement": {"margin": 0.05, "all methods": {"on_each_member's_sign": {"agree": 2, "disagree": 0}, "on_each_pair's_order": {"agree": 1, "disagree": 0}}, "one-shot HSE06 against r²SCAN+rVV10": {"on_each_member's_sign": {"agree": 2, "disagree": 0}, "on_each_pair's_order": {"agree": 1, "disagree": 0}, "mean_difference": 1.34, "mean_absolute_difference_as_percent_of_the_mean_size": 39.5, "mean_absolute_difference_in_changes_between_members_as_percent_of_their_mean_size": 0.0}}}, {"quantity": "the crystal's ionisation energy through the film's faces, as their mean, in eV", "methods_and_checks": ["Single points, in VASP unless another code is named, on r²SCAN+rVV10 structures that the learned potential PET-MAD searched, at 0 K with static nuclei. One-shot HSE06 is HSE06's energy and levels on r²SCAN+rVV10's orbitals, without self-consistency. The crystals' ionisation energies in HSE06, one-shot or self-consistent, against 9 from photoemission on oxides and GaN: 7% off on average (our mark is 10%), and 3 are too large in size; the changes between them are 71% off (mark 50%), and 24 of 27 go the right way. This missed our marks. A search with twice the effort, from another seed, found a lower form, by over 0.02 J/m², in 3 of 34 films with an ending or moved ions that keep their phase. The largest gain was 0.09 J/m², or 8% of their mean surface energy. The records give the forms so found, but a film with no such start may have missed as much. One-shot gaps are wider than self-consistent ones by 10% in TiO2, 32% in CeO2, and within 5% of them in our other compounds that had both."], "members": [{"member": "n = 1", "r²SCAN+rVV10": 7.69, "one-shot HSE06": 8.43, "HSE06": 8.46}, {"member": "n = 3", "note": "The bare film that its change counts from lies on another cut of the crystal, so that change includes rearranging the film from one cut to the other.", "r²SCAN+rVV10": 8.31, "one-shot HSE06": 9.04}], "agreement": {"margin": 0.05, "all methods": {"on_each_member's_sign": {"agree": 2, "disagree": 0}, "on_each_pair's_order": {"agree": 1, "disagree": 0}}, "one-shot HSE06 against r²SCAN+rVV10": {"on_each_member's_sign": {"agree": 2, "disagree": 0}, "on_each_pair's_order": {"agree": 1, "disagree": 0}, "mean_difference": 0.735, "mean_absolute_difference_as_percent_of_the_mean_size": 9.2, "mean_absolute_difference_in_changes_between_members_as_percent_of_their_mean_size": 1.6}}}, {"quantity": "the energy of the change from the bare film, against free O2 at 0 K, in eV for each (O added as a peroxide)", "methods_and_checks": ["Single points, in VASP unless another code is named, on r²SCAN+rVV10 structures that the learned potential PET-MAD searched, at 0 K with static nuclei. One-shot HSE06 is HSE06's energy and levels on r²SCAN+rVV10's orbitals, without self-consistency. It hasn't been checked against measurements. A search with twice the effort, from another seed, found a lower form, by over 0.02 J/m², in 3 of 34 films with an ending or moved ions that keep their phase. The largest gain was 0.09 J/m², or 8% of their mean surface energy. The records give the forms so found, but a film with no such start may have missed as much."], "members": [{"member": "n = 1", "r²SCAN+rVV10": 0.158, "r²SCAN": 0.138, "PBEsol": 0.052, "LDA": -0.102, "one-shot HSE06": 0.163, "HSE06": 0.149}, {"member": "n = 3", "note": "The bare film that its change counts from lies on another cut of the crystal, so that change includes rearranging the film from one cut to the other.", "r²SCAN+rVV10": 0.39, "r²SCAN": 0.458, "PBEsol": 0.332, "LDA": 0.102, "one-shot HSE06": 0.577}], "agreement": {"margin": 0.03, "all methods": {"on_each_member's_sign": {"agree": 1, "disagree": 1}, "on_each_pair's_order": {"agree": 1, "disagree": 0}}, "r²SCAN against r²SCAN+rVV10": {"on_each_member's_sign": {"agree": 2, "disagree": 0}, "on_each_pair's_order": {"agree": 1, "disagree": 0}, "mean_difference": 0.024, "mean_absolute_difference_as_percent_of_the_mean_size": 16.1, "mean_absolute_difference_in_changes_between_members_as_percent_of_their_mean_size": 37.9}, "PBEsol against r²SCAN+rVV10": {"on_each_member's_sign": {"agree": 2, "disagree": 0}, "on_each_pair's_order": {"agree": 1, "disagree": 0}, "mean_difference": -0.082, "mean_absolute_difference_as_percent_of_the_mean_size": 29.9, "mean_absolute_difference_in_changes_between_members_as_percent_of_their_mean_size": 20.7}, "LDA against r²SCAN+rVV10": {"on_each_member's_sign": {"agree": 1, "disagree": 1}, "on_each_pair's_order": {"agree": 1, "disagree": 0}, "mean_difference": -0.274, "mean_absolute_difference_as_percent_of_the_mean_size": 100.0, "mean_absolute_difference_in_changes_between_members_as_percent_of_their_mean_size": 12.1}, "one-shot HSE06 against r²SCAN+rVV10": {"on_each_member's_sign": {"agree": 2, "disagree": 0}, "on_each_pair's_order": {"agree": 1, "disagree": 0}, "mean_difference": 0.096, "mean_absolute_difference_as_percent_of_the_mean_size": 35.0, "mean_absolute_difference_in_changes_between_members_as_percent_of_their_mean_size": 78.4}}}, {"quantity": "the mean surface stress, in N/m", "methods_and_checks": ["Single points, in VASP unless another code is named, on r²SCAN+rVV10 structures that the learned potential PET-MAD searched, at 0 K with static nuclei. One-shot HSE06 is HSE06's energy and levels on r²SCAN+rVV10's orbitals, without self-consistency. It hasn't been checked against measurements. A search with twice the effort, from another seed, found a lower form, by over 0.02 J/m², in 3 of 34 films with an ending or moved ions that keep their phase. The largest gain was 0.09 J/m², or 8% of their mean surface energy. The records give the forms so found, but a film with no such start may have missed as much."], "members": [{"member": "n = 1", "r²SCAN+rVV10": 0.54}, {"member": "n = 3", "note": "The bare film that its change counts from lies on another cut of the crystal, so that change includes rearranging the film from one cut to the other.", "r²SCAN+rVV10": 0.44}]}]}